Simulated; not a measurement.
{"material": "amorphous Ta₈₂La₁₈ oxide", "family": "optical oxide films and glasses", "design": {"base": "Ta", "second": "La", "second_percent": 18, "third": null, "third_percent": 0, "fourth": null, "fourth_percent": 0}, "nominal_atomic_percent": {"La": 5.42, "O": 69.88, "Ta": 24.7}, "method": "One cell of this glass, which learned potentials quenched from the melt and DFT then relaxed. One cell's values scatter about the glass's. Springs kept the hot anions from pairing. So fast a quench leaves more disorder than a real glass has, and the composition may really crystallise or unmix. VASP then calculated the cells in r²SCAN+rVV10 at one k-point, without spin. A cell counts as relaxed if no force is over 0.15 eV/Å. A learned potential proposes how the ions follow a strain or a field, and directions in which it slides are pinned. That can leave one cell's modulus a fifth too high. The moduli are Voigt's averages, an upper bound. Neighbours are counted within 1.32 times the cation's usual distance to its three nearest anions, and their means are over the cations. The mean bond length averages each kind of bond's median. The formation energy is from the elements' crystals and molecules, whose runs had their own cutoff and k-meshes, with no correction. The electrons' responses are plain r²SCAN's. The spectrum is of independent electrons on a finer mesh, with the empty bands raised by HSE06's shift. Tauc's line is fitted where α is 30,000 to 200,000 per cm, and no gap is given where it ends well below the cells' lowest transitions. The index is at 633 nm, from ε∞ in a finite field, with that spectrum's dispersion.", "check_against_measurements": {"summary": "Against measurements on dense films and bulk glasses of oxides and oxynitrides, this method's mean error, and its root-mean-square error in a change, were: density 1% low and 5% (45 cases); Young's modulus 18% low and 21% (29 cases); index 1% high and 3% (34 cases); dielectric constant κ 3% low and 37% (76 cases); Tauc gap 13% low and 23% (31 cases, and 1 with no value). Over amorphous materials of all sorts, they were 1% high and 2% for 50 bond lengths, and 1% high and 13% for 53 coordination numbers. No formation energy or thermal conductivity was compared.", "properties": {"density": {"bar": "met", "least_change_taken_as_resolved": "12%"}, "Young's modulus": {"bar": "missed, with an error in a change of 21% (23% among films), against a bar of 11% and 64% for predicting no change", "least_change_taken_as_resolved": "26%"}, "refractive index": {"bar": "missed, with an error in a change of 4.1% among films, against a bar of 3.5% and 19% for predicting no change", "least_change_taken_as_resolved": "7%"}, "dielectric constant κ": {"bar": "missed, with an error in a change of 37% (45% among films), against a bar of 15% and 90% for predicting no change", "least_change_taken_as_resolved": "57%"}, "Tauc gap": {"bar": "missed, with an error in a change of 23%, against a bar of 9% and 39% for predicting no change", "least_change_taken_as_resolved": "26%"}, "mean bond length": {"bar": "missed, with an error in a change of 2.7% among films, against a bar of 2% and 22% for predicting no change", "least_change_taken_as_resolved": "4%"}, "mean coordination number": {"bar": "missed, with an error in a change of 13% (15% among films), against a bar of 10% and 69% for predicting no change", "least_change_taken_as_resolved": "17%"}}}, "atoms_in_the_cell": {"La": 6, "O": 69, "Ta": 24}, "density_g_per_cm3": 7.519, "youngs_modulus_gpa": 92.04, "mean_coordination": 6.067, "mean_bond_length_angstrom": 2.109, "formation_energy_ev_per_atom": -3.22, "static_dielectric_constant": 20.832, "refractive_index": 2.105, "tauc_gap_ev": 4.831, "bulk_modulus_gpa": 83.505, "shear_modulus_gpa": 34.961, "electronic_dielectric_constant": 4.264, "hse06_gap_between_levels_at_gamma_ev": 4.809, "failures": [], "structure_from_the_learned_potential": {"cubic_cell_side_angstrom": 11.194, "positions_angstrom": {"La": [[10.453, 4.511, 7.337], [7.093, 9.859, 4.129], [3.552, 2.672, 8.588], [7.809, 4.992, 3.732], [9.789, 7.608, 9.721], [1.985, 8.675, 0.809]], "O": [[5.712, 3.884, 8.202], [5.621, 5.87, 3.251], [6.095, 10.844, 0.889], [8.92, 8.837, 7.762], [4.534, 1.33, 10.189], [10.57, 2.804, 9.267], [6.193, 5.627, 10.11], [5.219, 0.138, 4.274], [7.18, 10.504, 6.372], [2.725, 11.099, 1.479], [3.049, 4.422, 3.504], [6.169, 10.288, 8.946], [5.503, 2.994, 4.73], [0.278, 1.167, 4.338], [8.586, 1.013, 0.814], [3.093, 3.138, 6.079], [9.464, 5.795, 5.479], [8.894, 8.132, 3.922], [8.411, 9.901, 10.338], [5.981, 8.227, 10.562], [8.088, 3.43, 7.664], [11.002, 8.526, 5.348], [5.37, 1.713, 6.858], [3.866, 9.896, 10.845], [4.309, 4.391, 0.568], [3.249, 5.143, 9.374], [4.202, 2.059, 1.691], [10.498, 6.901, 7.533], [0.539, 10.801, 7.471], [4.051, 5.918, 5.916], [8.349, 7.623, 0.555], [1.566, 6.47, 4.677], [2.847, 0.58, 6.305], [3.527, 7.492, 9.706], [1.926, 2.626, 10.324], [2.97, 8.043, 2.997], [2.685, 1.561, 4.064], [3.544, 10.192, 8.257], [0.283, 7.702, 2.573], [1.772, 4.81, 0.825], [0.959, 7.546, 10.108], [10.651, 9.011, 0.577], [1.3, 2.114, 7.724], [1.505, 2.451, 1.859], [8.94, 0.669, 8.148], [10.251, 3.761, 0.56], [8.792, 0.233, 4.29], [5.202, 8.135, 4.685], [10.789, 0.123, 10.043], [6.164, 8.541, 2.185], [0.509, 5.211, 9.429], [7.296, 3.699, 1.923], [2.517, 9.251, 5.353], [0.813, 3.778, 5.298], [6.532, 5.188, 6.014], [8.069, 2.889, 5.259], [1.928, 8.146, 7.666], [9.524, 2.764, 3.001], [11.05, 0.438, 1.624], [10.475, 1.969, 6.421], [9.3, 6.032, 2.307], [8.577, 9.775, 1.844], [1.194, 10.032, 3.206], [4.11, 7.029, 1.014], [7.487, 7.628, 5.98], [8.768, 5.534, 9.108], [1.703, 5.405, 7.183], [7.798, 3.13, 10.57], [5.249, 7.863, 7.717]], "Ta": [[9.591, 7.823, 2.195], [7.834, 10.351, 8.022], [7.161, 9.177, 0.496], [9.534, 1.804, 4.616], [3.007, 3.61, 1.84], [0.678, 3.881, 10.761], [4.801, 7.412, 2.817], [2.159, 9.978, 7.025], [7.382, 4.313, 9.254], [4.405, 1.493, 5.13], [6.498, 3.294, 6.462], [4.468, 5.887, 10.687], [1.381, 2.022, 5.789], [4.427, 0.491, 0.583], [9.862, 10.787, 0.456], [5.677, 7.0, 6.137], [1.936, 6.602, 8.759], [9.495, 7.554, 6.054], [2.48, 5.008, 5.401], [8.695, 2.854, 1.147], [4.724, 9.106, 9.3], [1.312, 8.31, 4.161], [1.44, 0.67, 2.704], [10.778, 1.168, 8.416]]}}, "structure_relaxed_by_dft": {"cubic_cell_side_angstrom": 11.152, "positions_angstrom": {"La": [[10.427, 4.506, 7.32], [7.046, 9.817, 4.118], [3.554, 2.675, 8.558], [7.792, 4.936, 3.74], [9.747, 7.58, 9.689], [1.992, 8.618, 0.788]], "O": [[5.712, 3.83, 8.188], [5.613, 5.846, 3.347], [6.052, 10.767, 0.915], [8.88, 8.802, 7.713], [4.579, 1.326, 10.127], [10.552, 2.791, 9.279], [6.229, 5.591, 10.076], [5.193, 0.16, 4.178], [7.105, 10.477, 6.378], [2.676, 11.086, 1.408], [3.036, 4.447, 3.474], [6.146, 10.227, 8.968], [5.491, 3.015, 4.697], [0.274, 1.152, 4.317], [8.5, 0.977, 0.825], [3.081, 3.126, 6.033], [9.442, 5.782, 5.472], [8.934, 8.155, 3.946], [8.367, 9.847, 10.285], [5.88, 8.123, 10.544], [8.089, 3.411, 7.623], [11.007, 8.561, 5.388], [5.328, 1.688, 6.797], [3.842, 9.876, 10.786], [4.307, 4.392, 0.53], [3.299, 5.158, 9.305], [4.168, 2.061, 1.674], [10.516, 6.898, 7.514], [0.524, 10.755, 7.469], [4.022, 5.91, 5.872], [8.295, 7.573, 0.546], [1.526, 6.461, 4.672], [2.804, 0.574, 6.226], [3.468, 7.49, 9.718], [1.975, 2.607, 10.313], [2.952, 8.021, 2.988], [2.658, 1.602, 4.0], [3.536, 10.197, 8.196], [0.289, 7.67, 2.575], [1.769, 4.854, 0.801], [0.927, 7.525, 10.07], [10.601, 8.967, 0.602], [1.299, 2.1, 7.71], [1.457, 2.496, 1.792], [8.891, 0.689, 8.13], [10.191, 3.751, 0.583], [8.777, 0.184, 4.293], [5.162, 8.155, 4.684], [10.754, 0.116, 10.023], [6.159, 8.458, 2.18], [0.534, 5.167, 9.42], [7.237, 3.7, 1.896], [2.563, 9.212, 5.314], [0.791, 3.769, 5.261], [6.514, 5.161, 6.027], [8.035, 2.845, 5.242], [1.962, 8.108, 7.638], [9.47, 2.74, 2.99], [10.966, 0.466, 1.627], [10.442, 1.955, 6.408], [9.257, 6.016, 2.319], [8.52, 9.708, 1.833], [1.2, 10.028, 3.189], [4.097, 6.984, 1.051], [7.465, 7.603, 5.931], [8.793, 5.493, 9.086], [1.709, 5.357, 7.161], [7.778, 3.056, 10.513], [5.236, 7.812, 7.707]], "Ta": [[9.563, 7.809, 2.186], [7.801, 10.319, 8.018], [7.096, 9.106, 0.481], [9.508, 1.767, 4.6], [3.002, 3.628, 1.8], [0.676, 3.829, 10.758], [4.777, 7.373, 2.848], [2.14, 9.929, 6.979], [7.393, 4.277, 9.223], [4.379, 1.513, 5.057], [6.483, 3.262, 6.441], [4.505, 5.921, 10.64], [1.368, 2.009, 5.767], [4.411, 0.484, 0.56], [9.794, 10.743, 0.459], [5.651, 6.963, 6.095], [1.919, 6.551, 8.734], [9.478, 7.557, 6.032], [2.45, 4.99, 5.357], [8.635, 2.827, 1.143], [4.675, 9.063, 9.232], [1.315, 8.305, 4.146], [1.424, 0.699, 2.657], [10.739, 1.163, 8.391]]}}, "run_times": ["melt and quench on the learned potential PET-MAD-S 1.6 (with VASP's single points, to correct its pressure), 6 runs (99 to 100 atoms): 5,688 to 19,646 s each on 4 vCPUs (AMD EPYC, Intel Xeon).", "r²SCAN+rVV10 relaxation in VASP, 6 runs (99 to 100 atoms): 808 to 6,715 s each on 16 vCPUs (AMD EPYC, Intel Xeon).", "r²SCAN response to a field in VASP, 4 runs (99 to 100 atoms): 1,628 to 3,655 s each on 16 vCPUs (AMD EPYC, Intel Xeon).", "r²SCAN+rVV10 force constants in VASP, 4 runs (99 to 100 atoms): 918 to 1,286 s each on 16 vCPUs (AMD EPYC).", "r²SCAN+rVV10 elastic constants in VASP, 6 runs (99 to 100 atoms): 1,103 to 1,906 s each on 16 vCPUs (AMD EPYC, Intel Xeon).", "HSE06 levels in VASP, 4 runs (99 to 100 atoms): 325 to 589 s each on 16 vCPUs (AMD EPYC, Intel Xeon).", "r²SCAN optical spectrum in VASP, 4 runs (99 to 100 atoms): 743 to 1,320 s each on 16 vCPUs (AMD EPYC, Intel Xeon)."]}